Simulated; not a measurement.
{"material": "amorphous SiO₂/largely crystalline HfO₂ with an oxide layer of 75% Ti and 25% Ge", "family": "dipole layers between amorphous silica and largely crystalline hafnia", "design": {"dopant": "Ti", "codopant": "Ge", "share": 25}, "added_cations_1e14_per_cm2": {"Ge": 1.81, "Ti": 5.44}, "method": "Learned potentials made this structure. NEP89 quenched the two films, and PET-MAD relaxed them, and then, with every mass set to 25 u, melted the middle of the stack at 5000 K, held it at 3200 K for 4.5 ps, cooled it to 1400 K in 9 ps and then to 100 K, and relaxed it. r²SCAN at 500 eV (PAW, Γ point, dipole correction) then relaxed it for up to 12 steps, towards 0.12 eV/Å. Atoms tagged 0 stayed where the potentials put them, and those tagged 2 moved as one body. The undoped stacks' and crystalline oxides' values were calculated beforehand in the DFT code, with the same PAW files. A threshold shift is the vacuum step of a blank, which is the same stack with a layer of HfO₂, less this stack's.", "check_against_measurements": "This method missed its check: for six elements, differences between mean shifts were 0.32 V off, where 0.25 was allowed and predicting no change gives 0.44. That supports a large change's direction, and not its size. The other quantities are unchecked. No measured shift was compared for Ge. Measured with Ti alone, in other stacks: about +0.25 V for 1 nm of its oxide (Maeng et al., Applied Physics Letters 96, 082905, 2010).", "limits": "There is no silicon channel, gate metal or fixed charge, and the layer was put at the interface by hand. The potentials have no explicit long-range electrostatics. PET-MAD's energies favour large dipoles more than r²SCAN's do, so it probably exaggerates differences between layers. The slab's free faces can set its gap. The melt's height is fixed by an assumed volume for each oxide, which the added thickness mostly repeats.", "note": "This is one small glass. Its step scatters from glass to glass by 0.6 to 1.2 V, depending on the layer, so only the mean of many is a prediction. A state's shares are as the DFT code divides it among the atoms, and another division would give other shares.", "zero_of_the_shifts": "The blank only adds HfO₂ to HfO₂, which should shift nothing, yet its vacuum step lies 0.26 ± 0.05 V from that of the stack with no layer, for an unknown cause. So the zero of these shifts is unsure by about that much, and those from the blank were mostly more negative than the measured ones. This layer's mean shift is negative from the blank and positive from the stack with no layer, so the calculation doesn't show which way it moves a threshold.", "threshold_shift_of_all_cells_V": {"mean": -0.078, "standard_error": 0.054, "cells": 124, "mean_from_the_stack_with_no_layer": 0.187}, "r2SCAN": {"vacuum_step_hafnia_less_silica_eV": -1.041, "slab_gap_eV": 2.467, "highest_filled_state_shares": {"O": 0.95, "Si": 0.0, "Hf": 0.05, "Ti": 0.0, "Ge": 0.0}, "lowest_empty_state_shares": {"O": 0.18, "Si": 0.0, "Hf": 0.03, "Ti": 0.78, "Ge": 0.01}, "threshold_shift_V": 0.157, "largest_force_left_eV_per_angstrom": 0.112, "dopants": {"Ge": {"effective_coordination_number": 3.94, "oxygen_bond_angstrom": 1.75, "share_of_its_oxygens_on_Si": 0.25, "share_of_its_oxygens_on_Hf": 0.62}, "Ti": {"effective_coordination_number": 4.44, "oxygen_bond_angstrom": 1.886, "share_of_its_oxygens_on_Si": 0.09, "share_of_its_oxygens_on_Hf": 0.73}}, "Si_O_Si_bridges": 46, "oxygens_on_one_Si": 4, "O_O_bonds": 0}, "structure_from_the_learned_potentials": {"cell_angstrom": [10.5, 10.5, 29.0], "elements": "O Si O O O O Si O O O Si O O Si O O Si Si Si O O Si O O O Si Si O Si O O O Si O O Si Si O O Si O Si O Si O O O O Si Si O O Si O O Si O O Si O O O O O O O Si O O O Si O O O Hf O O O O O Hf O O Hf O O Hf O O O Hf O O O Hf O O O Hf O Hf O O O O O O O O O O O Hf O O Hf Hf Hf O O Hf O O Hf Hf Hf Hf Hf Hf Hf O O O Hf Hf Hf O O O O O O Hf O Ti O O O Ge O O O O Ti Ge O O Ti Ti O O Ti Ti O O O O O", "tags": "010010001011001101110100101100110100100110001000000100100001011101101111112212221112112212212112212111222112122222112122222121222111111121111212111111111111111111111111", "positions_angstrom": [[7.891, 5.193, 6.412], [9.346, 1.792, 10.464], [6.822, 0.282, 8.142], [1.609, 0.13, 8.093], [1.768, 2.068, 10.322], [0.536, 1.276, 5.971], [8.693, 3.921, 7.077], [8.406, 7.182, 8.114], [3.591, 8.59, 11.857], [0.491, 7.145, 8.006], [8.826, 4.664, 10.187], [7.819, 1.74, 9.952], [2.058, 3.404, 5.463], [9.74, 7.282, 9.052], [9.646, 6.098, 10.206], [7.068, 8.872, 9.972], [4.563, 2.6, 8.351], [2.198, 7.894, 11.436], [4.145, 4.069, 13.17], [7.288, 4.858, 10.666], [5.439, 8.671, 7.846], [9.924, 9.381, 11.241], [3.94, 5.146, 5.324], [1.858, 6.798, 5.733], [4.897, 6.029, 9.948], [4.308, 0.776, 6.022], [5.984, 5.712, 11.138], [0.94, 8.927, 11.671], [6.03, 9.64, 8.996], [7.02, 7.79, 5.94], [4.546, 4.256, 16.896], [2.025, 6.43, 16.887], [7.302, 1.797, 8.408], [9.831, 8.748, 9.739], [4.41, 7.724, 5.578], [0.564, 7.515, 6.41], [7.114, 8.561, 11.571], [9.622, 7.086, 5.782], [4.414, 2.258, 5.274], [2.813, 3.324, 10.539], [3.797, 0.539, 12.488], [1.221, 1.483, 8.895], [6.127, 2.892, 8.449], [3.434, 6.524, 6.06], [5.216, 4.92, 12.324], [3.928, 3.719, 7.396], [5.436, 10.142, 5.665], [4.317, 1.161, 7.614], [8.194, 6.815, 6.533], [3.628, 3.622, 5.808], [8.135, 2.38, 7.124], [1.88, 6.569, 12.335], [0.884, 2.815, 6.392], [3.536, 6.479, 7.67], [10.13, 1.433, 9.096], [1.424, 10.497, 6.471], [8.848, 4.271, 8.637], [2.868, 0.084, 5.734], [5.616, 8.594, 6.229], [8.322, 5.444, 15.212], [0.703, 9.109, 6.152], [6.594, 7.052, 11.797], [2.976, 3.574, 12.136], [4.848, 10.154, 10.04], [10.112, 3.799, 6.303], [4.136, 2.673, 9.89], [3.385, 6.122, 9.276], [1.507, 2.741, 7.908], [2.491, 7.325, 9.94], [10.456, 8.459, 15.695], [4.562, 9.886, 11.644], [2.598, 4.743, 9.749], [1.474, 2.543, 17.974], [2.836, 2.072, 15.447], [10.123, 0.645, 22.197], [8.376, 10.029, 21.91], [6.933, 2.458, 15.863], [6.624, 9.707, 23.722], [8.374, 7.305, 21.718], [8.371, 2.055, 21.711], [7.92, 7.367, 19.332], [9.988, 4.834, 17.375], [6.534, 5.99, 20.121], [4.872, 8.559, 23.299], [3.969, 8.693, 17.083], [6.587, 3.266, 19.412], [1.372, 8.561, 23.303], [1.372, 4.782, 21.913], [3.39, 5.036, 14.323], [4.872, 10.03, 21.907], [8.372, 3.306, 23.297], [10.007, 2.639, 15.599], [8.373, 4.78, 21.91], [8.699, 9.099, 19.442], [8.5, 0.511, 19.2], [3.124, 2.014, 23.666], [3.127, 7.265, 23.675], [3.912, 3.472, 19.513], [6.623, 5.894, 22.201], [8.668, 2.321, 18.059], [1.59, 9.876, 19.491], [1.892, 5.158, 19.47], [4.87, 4.782, 21.911], [6.619, 7.266, 23.67], [6.622, 2.014, 23.664], [4.217, 6.372, 18.335], [10.204, 3.505, 19.975], [4.869, 7.306, 21.715], [9.93, 0.272, 17.119], [4.87, 2.055, 21.71], [10.119, 2.013, 23.669], [1.372, 10.03, 21.91], [3.122, 0.645, 22.195], [1.369, 7.308, 21.72], [2.816, 7.49, 14.874], [0.68, 6.205, 18.437], [8.374, 8.558, 23.301], [1.818, 8.558, 16.41], [3.121, 9.707, 23.723], [1.369, 2.058, 21.713], [4.871, 3.306, 23.296], [10.124, 9.705, 23.726], [10.12, 7.263, 23.679], [1.657, 3.18, 19.804], [10.122, 5.896, 22.204], [4.946, 1.724, 19.582], [1.371, 3.308, 23.299], [6.624, 0.643, 22.195], [3.121, 5.896, 22.203], [5.785, 9.71, 16.707], [10.413, 0.507, 20.031], [1.982, 10.368, 17.601], [4.883, 0.29, 15.198], [5.392, 4.782, 18.931], [4.966, 2.469, 15.999], [8.584, 4.039, 19.045], [6.622, 4.454, 23.724], [6.644, 0.663, 20.063], [4.992, 1.159, 17.636], [7.153, 5.39, 17.79], [6.059, 8.476, 18.581], [10.122, 4.454, 23.726], [1.156, 1.363, 16.5], [3.12, 4.454, 23.726], [7.346, 6.552, 16.29], [7.096, 8.509, 15.745], [9.745, 0.516, 11.412], [8.564, 0.156, 15.024], [4.353, 8.078, 18.749], [0.629, 5.325, 14.575], [5.475, 6.524, 15.863], [3.243, 8.709, 19.873], [1.998, 10.215, 15.01], [9.86, 4.539, 15.589], [2.037, 6.194, 14.009], [6.032, 9.546, 12.288], [8.656, 8.751, 12.068], [3.354, 0.672, 14.292], [8.945, 9.304, 16.217], [0.96, 8.215, 18.432], [8.588, 7.489, 17.365], [3.889, 5.969, 16.347], [8.454, 1.552, 16.215], [4.813, 2.882, 14.002], [9.527, 3.367, 10.969], [7.511, 0.047, 17.377], [3.013, 0.925, 20.036], [9.474, 6.052, 19.663]]}, "structure_after_r2SCAN": {"cell_angstrom": [10.5, 10.5, 29.0], "elements": "O Si O O O O Si O O O Si O O Si O O Si Si Si O O Si O O O Si Si O Si O O O Si O O Si Si O O Si O Si O Si O O O O Si Si O O Si O O Si O O Si O O O O O O O Si O O O Si O O O Hf O O O O O Hf O O Hf O O Hf O O O Hf O O O Hf O O O Hf O Hf O O O O O O O O O O O Hf O O Hf Hf Hf O O Hf O O Hf Hf Hf Hf Hf Hf Hf O O O Hf Hf Hf O O O O O O Hf O Ti O O O Ge O O O O Ti Ge O O Ti Ti O O Ti Ti O O O O O", "tags": "010010001011001101110100101100110100100110001000000100100001011101101111112212221112112212212112212111222112122222112122222121222111111121111212111111111111111111111111", "positions_angstrom": [[7.891, 5.193, 6.412], [9.351, 1.798, 10.458], [6.822, 0.282, 8.142], [1.609, 0.13, 8.093], [1.756, 2.1, 10.317], [0.536, 1.276, 5.971], [8.693, 3.921, 7.077], [8.406, 7.182, 8.114], [3.607, 8.698, 11.823], [0.491, 7.145, 8.006], [8.854, 4.676, 10.18], [7.825, 1.749, 9.949], [2.058, 3.404, 5.463], [9.74, 7.282, 9.052], [9.689, 6.098, 10.199], [7.074, 8.877, 9.963], [4.563, 2.6, 8.351], [2.253, 7.944, 11.392], [4.219, 4.085, 13.095], [7.327, 4.915, 10.64], [5.439, 8.671, 7.846], [9.941, 9.382, 11.231], [3.94, 5.146, 5.324], [1.858, 6.798, 5.733], [4.945, 6.087, 9.891], [4.308, 0.776, 6.022], [6.02, 5.766, 11.082], [0.952, 8.913, 11.651], [6.03, 9.64, 8.996], [7.02, 7.79, 5.94], [4.868, 4.332, 16.744], [2.315, 6.49, 16.641], [7.302, 1.797, 8.408], [9.826, 8.752, 9.73], [4.41, 7.724, 5.578], [0.564, 7.515, 6.41], [7.126, 8.594, 11.565], [9.622, 7.086, 5.782], [4.414, 2.258, 5.274], [2.818, 3.345, 10.536], [3.893, 0.686, 12.352], [1.221, 1.483, 8.895], [6.127, 2.892, 8.449], [3.434, 6.524, 6.06], [5.24, 4.94, 12.216], [3.928, 3.719, 7.396], [5.436, 10.142, 5.665], [4.317, 1.161, 7.614], [8.194, 6.815, 6.533], [3.628, 3.622, 5.808], [8.135, 2.38, 7.124], [2.036, 6.585, 12.262], [0.884, 2.815, 6.392], [3.536, 6.479, 7.67], [10.129, 1.443, 9.083], [1.424, 10.497, 6.471], [8.848, 4.271, 8.637], [2.868, 0.084, 5.734], [5.616, 8.594, 6.229], [8.529, 5.492, 15.008], [0.703, 9.109, 6.152], [6.592, 7.094, 11.8], [2.993, 3.589, 12.134], [4.857, 10.193, 9.992], [10.112, 3.799, 6.303], [4.128, 2.677, 9.884], [3.415, 6.154, 9.269], [1.507, 2.741, 7.908], [2.544, 7.391, 9.894], [10.745, 8.52, 15.504], [4.602, 9.96, 11.592], [2.632, 4.779, 9.76], [1.744, 2.669, 17.792], [3.091, 2.183, 15.36], [10.437, 0.764, 21.979], [8.689, 10.148, 21.692], [7.218, 2.542, 15.64], [6.937, 9.826, 23.503], [8.688, 7.424, 21.5], [8.685, 2.175, 21.492], [8.224, 7.449, 19.09], [10.252, 4.905, 17.168], [6.83, 6.127, 19.92], [5.186, 8.679, 23.081], [4.241, 8.796, 16.895], [6.892, 3.374, 19.211], [1.686, 8.68, 23.084], [1.686, 4.902, 21.694], [3.561, 5.091, 14.268], [5.186, 10.149, 21.689], [8.686, 3.426, 23.078], [10.268, 2.691, 15.416], [8.687, 4.9, 21.692], [9.017, 9.176, 19.196], [8.801, 0.586, 18.984], [3.438, 2.133, 23.448], [3.441, 7.385, 23.457], [4.214, 3.575, 19.31], [6.936, 6.013, 21.983], [8.962, 2.394, 17.848], [1.887, 9.961, 19.313], [2.18, 5.265, 19.249], [5.184, 4.901, 21.693], [6.933, 7.385, 23.451], [6.936, 2.134, 23.446], [4.492, 6.466, 18.172], [10.51, 3.605, 19.777], [5.183, 7.426, 21.497], [10.189, 0.323, 16.906], [5.184, 2.175, 21.492], [10.433, 2.132, 23.451], [1.686, 10.15, 21.691], [3.436, 0.764, 21.977], [1.683, 7.428, 21.502], [3.049, 7.651, 14.664], [0.975, 6.284, 18.209], [8.688, 8.678, 23.083], [2.105, 8.688, 16.226], [3.435, 9.826, 23.504], [1.683, 2.177, 21.494], [5.185, 3.426, 23.078], [10.438, 9.825, 23.507], [10.434, 7.383, 23.46], [1.97, 3.282, 19.615], [10.436, 6.016, 21.986], [5.247, 1.827, 19.384], [1.685, 3.428, 23.08], [6.938, 0.763, 21.976], [3.435, 6.016, 21.985], [6.07, 9.787, 16.488], [10.713, 0.612, 19.814], [2.238, 10.486, 17.437], [5.132, 0.385, 15.015], [5.701, 4.893, 18.769], [5.262, 2.542, 15.85], [8.906, 4.114, 18.832], [6.936, 4.574, 23.506], [6.948, 0.766, 19.842], [5.295, 1.246, 17.443], [7.439, 5.515, 17.6], [6.357, 8.561, 18.343], [10.436, 4.573, 23.508], [1.407, 1.48, 16.342], [3.434, 4.574, 23.508], [7.583, 6.635, 16.067], [7.366, 8.586, 15.52], [9.77, 0.517, 11.389], [8.822, 0.211, 14.807], [4.648, 8.179, 18.549], [0.84, 5.406, 14.469], [5.707, 6.628, 15.677], [3.569, 8.849, 19.677], [2.213, 10.356, 14.863], [10.061, 4.58, 15.402], [2.241, 6.297, 13.948], [6.06, 9.611, 12.251], [8.67, 8.762, 12.058], [3.58, 0.809, 14.173], [9.233, 9.353, 16.015], [1.298, 8.282, 18.232], [8.859, 7.574, 17.124], [4.159, 6.0, 16.201], [8.717, 1.593, 15.993], [4.966, 2.899, 13.852], [9.534, 3.372, 10.964], [7.787, 0.127, 17.164], [3.313, 1.043, 19.828], [9.783, 6.152, 19.428]]}, "run_times": ["melt and quench of 2 cells with the learned potential PET-MAD, 64 runs (168 atoms): 2,078 to 5,121 s each on 4 vCPUs (AMD EPYC, Intel Xeon).", "r²SCAN relaxation, 128 runs (168 atoms): 101 to 669 s each on 16 vCPUs (AMD EPYC, Intel Xeon).", "HSE06 single point, 4 runs (168 atoms): 376 to 597 s each on 16 vCPUs (AMD EPYC)."]}